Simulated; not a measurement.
{"formula": "CuFeCrO4", "space_group": "P4_122", "property": "magnetic ground state among collinear orders", "method": {"name": "r²SCAN+U (U = 3 eV on Cu, 2.5 eV on Fe and 1 eV on Cr)", "program": "dft", "known_error": "On oxides and halides with a U in our tests, it told rightly whether a magnet has a net moment or is an antiferromagnet in 158 of 184, missed measured ordered moments by 0.3 μB on average, and gave an order to 10 of 11 that really have none. Its competing phases and elements may have used any of our builds. Put on one zero, their energies agreed within 0.13 meV per atom in nine of ten, but about one magnetic run in fifty ended in another state."}, "notes": ["The moments are spins alone, and a site's is that within a sphere whose radius is about 0.4 of its atom's shortest bond.", "A label such as O1 counts that element's sites, in the structure's order.", "In our tests on ten oxides and oxychlorides of divalent Cu, the gap in r²SCAN with a U missed measured ones by 0.4 eV on average, and was from 1.0 too narrow to 0.4 too wide.", "Where Cu is beyond divalent, the gap and the moments can be false: r²SCAN with a U gave both to LaCuO₃, whose films are paramagnetic metals (Wang et al., arXiv:2504.07369, 2025)."], "caution": "Some of these results are doubtful; see the notes after them.", "values": {"magnetic_order": "ferrimagnetic", "kind_of_order_is_decided_in_this_method": false, "net_moment_μB_per_formula_unit": 5.5, "magnetisation_T": 0.88, "site_moments_μB": {"Cu": -0.64, "Fe": 3.97, "Cr": [2.39, -2.4], "O1": 0.16, "O2": 0.04}, "list_of_orders": [{"order": "Cu opposed to Fe and Cr (spins opposed in none of the Cr–Cr pairs at 2.92 Å, none of the Cr–Fe pairs at 2.92 Å and all of the Cr–Cu pairs at 3.26 Å)", "energy_meV_per_magnetic_atom": -74}, {"order": "the ground state's order (spins opposed in half of the Cr–Cr pairs at 2.92 Å, 1/4 of the Cr–Fe pairs at 2.92 Å and 3/4 of the Cr–Cu pairs at 3.26 Å)", "energy_meV_per_magnetic_atom": -73}, {"order": "spins opposed in all of the Cr–Cr pairs at 2.92 Å, half of the Cr–Fe pairs at 2.92 Å and half of the Cr–Cu pairs at 3.26 Å", "energy_meV_per_magnetic_atom": -72}, {"order": "parallel spins (0.8 μB on Cu)", "energy_meV_per_magnetic_atom": 0}]}, "structure": {"cell": {"a": 6.083, "c": 7.858}, "sites": [["Cu", "4c", 0.2534, 0.2534, 0.375], ["Fe", "4a", 0, 0.2511, 0], ["Cr", "4b", 0.5, 0.2529, 0], ["O", "8d", 0.0349, 0.2544, 0.7455], ["O", "8d", 0.254, 0.468, 0.0014]], "relaxed_in": "r²SCAN+U (U = 3 eV on Cu, 2.5 eV on Fe and 1 eV on Cr)", "starting_structure": "a calculated one from the Open Quantum Materials Database"}, "ground_state": {"method": "r²SCAN+U", "program": "dft", "energy_above_hull_meV_per_atom": 49}, "notes_on_the_results": {"notes": ["By their coarse meshes of k-points, the list's energies can be several meV off.", "The magnetic order is undecided, since the lowest states are too close to rank with confidence. One of them has a net moment of 7.0 μB per formula unit, and the values are for another. Spins are opposed in half of the Cr–Cr pairs at 2.89 Å and in 1/4 of the Cr–Fe pairs at 2.92 Å.", "This is the lowest state found from 84 collinear starts. The list's distances and energies, per Cu or Fe or Cr atom, are from rougher runs with fewer k-points, on the structure relaxed from parallel spins. With the two compared states relaxed and with the full k-points, this state lies 79 meV per Cu or Fe or Cr atom below parallel spins. The order that is lowest in the list ends 0.6 meV per Cu or Fe or Cr atom above this one. The list leaves out further states, from −72 up.", "By our own fit to the orders' energies, the couplings compete. So a non-collinear order, which this search leaves out, may be lower.", "In its magnetic order, a distortion strains the crystal by up to 0.4% and shifts atoms by up to 0.05 Å, which is averaged out in the structure that is given. Before that averaging, half of Cu has 4 O (1 at 1.94, 2 at 1.98 and 1 at 1.99 Å) and half has 4 O at 1.93 to 2.02 Å; half of Fe has 6 O at 1.99 to 2.04 Å and half has 6 O (2 at 2.01, 2 at 2.02 and 2 at 2.04 Å).", "The electrons with a U may settle in several states, and this is the lowest that a search found in this cell. A run that starts from free atoms' orbitals, with high parallel spins, ends instead in another insulating state. That lies 4 meV per atom above the lowest state that a search of the orbitals finds, with both on a starting guess that a learned potential had relaxed and DFT hadn't."]}}